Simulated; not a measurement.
{"formula": "FeAs4", "space_group": "C222_1", "property": "piezoelectric response", "method": {"name": "r²SCAN, from the Berry phases and stresses of strained cells, the Born charges and the vibrations at Γ, at 0 K", "program": "dft", "known_error": "In our tests of r²SCAN on three crystals like wurtzite, d₃₃ was 2 to 20% from the measured one, and a soft crystal's coefficients, or those whose electrons' and atoms' parts largely cancel, can be much further off."}, "notes": ["The coefficients are the independent ones of one domain, in Voigt's notation, with x along a and y in the plane of a and b. e is for a held strain, and d for a free crystal. Both change sign in the inverted crystal.", "The remaining notes are on the crystal's structure and ground state.", "r²SCAN puts the magnetic metals Cr, Fe and Co too low in energy beside many of their compounds, so one that has been made can seem unstable, most of all where that element is among its competing phases."], "caution": "The crystal's structure or ground state is in some doubt; see the notes after the results.", "structure": {"cell": {"a": 5.389, "b": 10.97, "c": 5.931}, "sites": [["Fe", "4b", 0, 0.1787, 0.25], ["As", "8c", 0.1815, 0.1881, 0.6242], ["As", "8c", 0.2189, 0.4772, 0.7022]], "relaxed_in": "r²SCAN", "starting_structure": "a calculated one from the Alexandria database"}, "values": {"largest_longitudinal_e_C_per_m2": 0.03, "largest_longitudinal_d_pC_per_N": 0.7, "largest_shear_d_pC_per_N": 3.7, "size_of_hydrostatic_d_pC_per_N": 0.0, "largest_longitudinal_g_mV_m_per_N": 2.4, "largest_thickness_coupling_k2_percent": 0.0, "largest_shear_thickness_coupling_k2_percent": 0.3, "largest_clamped_film_e31f_C_per_m2": 0.36, "largest_harvesting_figure_GPa": 0.45, "e_C_per_m2": {"e14": -0.16, "e25": -0.29, "e36": 0.36}, "d_pC_per_N": {"d14": -2.9, "d25": -3.7, "d36": 3.2}, "elastic_constants_GPa": {"C11": 268, "C12": 69.3, "C13": 34.4, "C22": 219, "C23": 30.5, "C33": 251, "C44": 56.1, "C55": 79.0, "C66": 114}}, "ground_state": {"method": "r²SCAN", "program": "dft", "energy_above_hull_meV_per_atom": 30, "magnetic_order": "none"}, "notes_on_the_results": {"notes": ["The longitudinal e is largest in size along (x, y, z) = (0.58, 0.58, 0.58), at −0.03 C/m². Of that, +0.05 comes from the electrons with the atoms held, and −0.08 from the atoms' shifts, to which the vibration at 306 cm⁻¹ (52% Fe and 48% As, by kinetic energy) gives −0.12.", "A plate's most nearly longitudinal thickness vibration has a coupling k² of under 0.1%, however the plate is cut. A shear thickness vibration's k² is up to 0.3%, with the normal along (x, y, z) = (0.69, 0.73, 0.00). Its motion is along (x, y, z) = (0.00, 0.00, 1.00), with an e of 0.23 C/m² in size and a stiffness at zero field of 66.9 GPa. The static permittivity along that normal is 29.9.", "In a film that its substrate holds in the plane, the transverse coefficient e₃₁,f, which is the charge on its faces for a stretch in the plane, is up to 0.36 C/m² in size, with the film's normal along c. With that normal, e₃₁,f is −0.36 C/m² for a stretch along (x, y, z) = (0.71, −0.71, 0.00), against +0.36 for one across that. Of the −0.36, −0.44 comes from the electrons with the atoms held, and +0.08 from the atoms' shifts, to which the vibration at 200 cm⁻¹ (80% As and 20% Fe, by kinetic energy) gives +0.22. The harvesting figure e₃₁,f²/ε is up to 0.45 GPa, with the normal along c, where the film's relative permittivity is 33.0.", "In size, the largest longitudinal d is 0.7 pC/N, along (x, y, z) = (0.58, 0.58, 0.58). The largest voltage coefficient g of a plate with electrodes on its faces, which is d over the free crystal's permittivity, both along its normal, is 2.4 mV m/N, along (x, y, z) = (0.58, 0.58, 0.56). The largest shear coefficient of any cut is 3.7 pC/N in size, with the field along b, and the shear in the plane normal to the field. The crystal isn't polar, so an equal pressure on all sides gives no polarisation.", "The remaining notes are on the crystal's structure and ground state.", "Another structure of this formula, one built by analogy with a form of FeP₄, in space group C2/c, lies 13 meV per atom below the crystal.", "At its size, the gap in r²SCAN is typically 20 to 40% too narrow, by our tests, and can be under half the real one."]}, "run_times": {"this_property": ["r²SCAN DFPT Γ-point phonons, permittivity and Born charges with their ground state (10 atoms, 240 k-points, further k-points of its own for the field's response): 72 s on 16 vCPUs (Intel Xeon).", "r²SCAN single point with Berry-phase polarisation, 7 runs (10 atoms, 648 k-points): 41 to 80 s each on 16 vCPUs (Intel Xeon), summing to 6.5 min.", "Together these used 2.0 vCPU-hours."]}}